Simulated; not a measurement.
{"formula": "Y3Ag2Al7", "space_group": "R-3m", "property": "pair of antisites", "of": {"defect": "Ag and Al on each other's sites", "charge": 0}, "method": {"name": "r²SCAN supercell, relaxed in a fixed cell", "program": "dft", "known_error": "It wasn't checked against measurement; in our tests larger cells changed it by up to 0.52 eV, and may change it by more where the two atoms aren't neighbours or leave their sites."}, "notes": ["Two nearby atoms of unlike elements, from among Ag, Al and Y, were exchanged in a supercell of 48 atoms that repeats every 10.8 Å, and all atoms were relaxed in the fixed cell.", "An element's sites are numbered in the order in which the structure lists them."], "values": {"energy_to_exchange_two_nearby_atoms_eV": 0.65}, "structure": {"cell": {"a": 5.536, "c": 26.249}, "sites": [["Y", "3a", 0, 0, 0], ["Y", "6c", 0, 0, 0.1423], ["Ag", "6c", 0, 0, 0.3356], ["Al", "3b", 0, 0, 0.5], ["Al", "18h", 0.1631, 0.8369, 0.2501]], "relaxed_in": "r²SCAN", "starting_structure": "a calculated one from the Materials Cloud three-dimensional crystals database, as copied in the data set Massive Atomic Diversity"}, "ground_state": {"method": "r²SCAN", "program": "dft", "energy_above_hull_meV_per_atom": 0, "magnetic_order": "none"}, "notes_on_the_results": {"notes": ["The cheapest pair is Ag–Al2 (2.68 Å), whose exchange takes 0.65 eV.", "The mean distance to the atoms that were nearest to each site goes from 2.71 to 2.71 Å with Al on Ag's site (5 Al and 1 Ag) and from 2.75 to 2.73 Å with Ag on Al2's site (6 Al and 1 Ag, which end at 2.62 to 2.81 Å).", "A learned potential (PET-OMat) gave DFT its first guesses, and found no other low minimum by pushing the atoms around this pair, leaving aside any in which it goes back. Also relaxed: Ag–Al2 (2.73 Å), 0.03 eV higher; Ag–Al1 (4.32 Å), 0.16 eV higher. Part of that comparison is only on the relaxation's coarser k-points. Further pairs were relaxed only with that potential, which puts Ag–Y2 (5.07 Å), Al2–Y2 (3.17 Å), Al2–Y2 (3.23 Å) and 6 more higher, though it can misrank them."]}, "run_times": {"this_property": ["The learned potential PET-OMat, relaxations of a supercell with an antisite pair (48 atoms, 12 defect positions): 35 s on 16 vCPUs (AMD EPYC).", "r²SCAN relaxation in a fixed cell, 4 runs (48 atoms, 16 k-points, 4 steps): 17 to 29 s each on 16 vCPUs (AMD EPYC), summing to 95 s.", "r²SCAN single point, 9 runs: from 12 s (12 atoms, 784 k-points) to 2.3 min (48 atoms, 196 k-points) on 16 vCPUs (AMD EPYC), summing to 8.7 min.", "r²SCAN single point (12 atoms, 64 k-points): 7 s on 4 vCPUs (AMD EPYC).", "Together these used 2.9 vCPU-hours.", "Its runs, timed or not, include those on the perfect crystal."]}}